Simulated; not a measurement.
{"formula": "Sc2CCl2", "space_group": "P-3m1", "property": "refractive index and optical absorption", "method": {"name": "r²SCAN+rVV10 by independent particles, moved to HSE06's gap, without excitons, local fields, phonons or spin–orbit coupling", "program": "dft", "known_error": "In our tests on 54 crystals with direct gaps over 1.2 eV, it missed the refractive index measured below the gap by 3% on average, while Abbe numbers were about a quarter too high, and absorption near the edge was often only half the measured."}, "notes": ["Local fields would lower the index and the absorption most for light polarised perpendicular to its layers. In our tests on four layered semiconductors, that index less the one within the layers was 0.2 to 0.6 too high, so a large birefringence may be half the real one, and a small one many times too small or of the wrong sign.", "The onsets share the error of HSE06's gap. In our tests on 150 semiconductors to which it gave 1 to 4 eV, HSE06 missed the measured gap by 0.3 eV on average, and was up to about 1 eV too narrow in ionic ones."], "caution": "The crystal's structure or ground state is in some doubt; see the notes after the results.", "values": {"refractive_index_at_long_wavelengths": 2.59, "electronic_permittivity": 6.71, "refractive_index_at_589_nm": 3.53, "refractive_index_at_589_nm_by_polarisation": {"across c": 3.97, "along c": 2.64}, "birefringence_at_long_wavelengths": 0.291, "birefringence_at_589_nm": 1.336, "abbe_number": null, "onset_of_direct_absorption_at_1_per_μm_eV": 2.01, "onset_above_band_gap_eV": 0.38, "onset_of_direct_absorption_at_10_per_μm_eV": 2.05, "direct_absorption_at_589_nm_per_μm": 18, "efficiency_of_an_ideal_solar_cell_0.5_μm_thick_by_direct_absorption_percent": 17.5}, "structure": {"cell": {"a": 3.427, "c": 8.864}, "sites": [["Sc", "2d", "1/3", "2/3", 0.1385], ["C", "1a", 0, 0, 0], ["Cl", "2d", "1/3", "2/3", 0.6741]], "relaxed_in": "r²SCAN+rVV10", "starting_structure": "a calculated one from the Materials Project"}, "ground_state": {"method": "r²SCAN+rVV10", "program": "dft", "energy_above_hull_meV_per_atom": 0, "magnetic_order": "none"}, "notes_on_the_results": {"notes": ["Every transition is moved up by 0.60 eV, which makes the least direct gap 2.01 eV, as in HSE06. The band gap in HSE06 is 1.63 eV, and without phonons nothing is absorbed between the two.", "The transition across r²SCAN+rVV10's least direct gap, at M, is allowed: its Kane energy 2|p|²/m is 1.20 eV, as a mean over polarisations (1.8 across c and 0.00 along c).", "Some polarisation reaches 1 per μm at 2.01 eV, and at 2.36 eV all of them do, a spread of 0.35 eV. By axis, it is first reached at 2.01 eV across c and 2.36 eV along c.", "Up to 9 eV, the mean ε₂, smoothed by 0.1 eV, has peaks of 5.7 at 2.2 eV, 9.2 at 5.7 eV and 6.7 at 7.9 eV.", "Light of 589 nm lies above the direct gap, so the index there is the real part of a complex one, which we haven't tested and which can change fast with the wavelength. The mean index doesn't rise from 656 nm to 486, where it is 3.14 and 2.75, so it has no Abbe number.", "The mean indices, the absorption, its onsets and the efficiency are from n and k averaged over the three principal polarisations, whose permittivities are the eigenvalues of the complex tensor. The electronic permittivity is the mean of those eigenvalues in the static limit, and so needn't be the mean index squared. At 589 nm the three polarisations have indices of 2.64, 3.97 and 3.97, and coefficients 4πk/λ of under 0.01, 27 and 27 per μm. Where the polarisations differ much, a real film or powder can be far from their mean, depending on its grains' size and orientation.", "Sunlight (AM1.5G) offers 24.5 mA/cm² above the band gap of 1.63 eV, of which a film 500 nm thick on a mirror, with no reflection at its front, absorbs 14.4 by direct transitions. With only the radiative loss of a perfect absorber with that gap, a film's efficiency would be 17.5%. With so indirect a gap a real film also absorbs with a phonon's help, as silicon does, and could be far more efficient.", "The remaining notes are on the crystal's structure and ground state.", "At its size, the gap in r²SCAN+rVV10 is typically 20 to 40% too narrow, by our tests, and can be under half the real one."]}, "run_times": {"this_property": ["HSE06 single point with band energies (5 atoms, 192 k-points, bands at 2 k-points): 16 s on 16 vCPUs (AMD EPYC).", "r²SCAN+rVV10 single point with independent-particle optics (5 atoms, 243 k-points, 49 bands, k·p interpolation between the k-points): 17 s on 4 vCPUs (Intel Xeon).", "r²SCAN+rVV10 single point with independent-particle optics (5 atoms, 243 k-points, 1 k-point for the optics, 18 empty bands): 7 s on 4 vCPUs (AMD EPYC).", "Together these used 5.9 vCPU-minutes."]}}